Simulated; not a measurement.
{"material": "amorphous Ta₁O₁.₈₂N₀.₄₅ on monolayer WS₂", "family": "amorphous insulators on monolayer channels", "design": {"channel": "WS2", "host": "Ta", "guest": null, "share": 0.2, "nitrogen": 0.2}, "what": "one periodic stack of amorphous Ta₁O₁.₈₂N₀.₄₅ and monolayer WS₂, with two interfaces", "formula": "Ta34W12H8N16O65S24", "method": "A stack is periodic, with one perfect trigonal prismatic sheet of 12 formula units between the two faces of a film of the insulator. The film was melted and quenched alone by the learned potential PET-MAD, with every mass set to 25 u, and four hydrogens on each face, which extra anions balance (two H₂O in an oxide). Restraints kept it within 21 Å, the anions apart, and each hydrogen on an anion near its face. That potential, with D3's dispersion, laid the sheet on the film and set the stack's height. Then r²SCAN+rVV10 relaxed its atoms for up to about eight steps at Γ, and r²SCAN at one other k-point lined up the sheet and the film's middle by the potentials at their atoms. The insulator's edges are medians over 6 cells of the glass alone, which PET-MAD quenched and r²SCAN relaxed. They are from PBE0 with 1/ε∞ of exact exchange, in one snapshot of PET-MAD's zero-point and 300 K vibrations. The sheet is cut from the 2H crystal, as r²SCAN+rVV10 relaxes that. Its edges are the free sheet's in HSE06, each moved as spin–orbit coupling moves r²SCAN's. The code is our DFT code, but for the crystal, the spin–orbit shifts and the glass's ε∞, which are VASP's.", "check_against_measurements": {"summary": "This method failed its check, against 20 barriers for holes by photoemission on MoS₂ and WS₂ of one or more layers. A change of insulator was 1.31 eV off (root mean square), where 0.5 was allowed and predicting no change gives 1.28. The values were 1.0 eV off, and the worst, one each of TiO₂ and ZnO, 2.5 eV. Three changes of channel on silica were 0.95 eV off, against 0.57. Six conduction edges by internal photoemission were from 0.4 eV too low to 1.4 eV too high. These figures are from before hydrogen was tethered to the anions in the melt. The channel's gap, which the barrier for electrons subtracts, is unchecked, as are the density, the permittivity and the bonds.", "properties": {}}, "caveats": ["The barriers rest on the dipoles of the film's faces, which the potential and the assumed amount of hydrogen set, and the standard errors leave that out. The potential feels no long-range field, and nothing keeps a film unpolarised. So a stack's barriers are for the film's middle, between faces whose own can differ by 2 eV. An insulator that is grown on a sheet may meet it quite differently, and its screening of the sheet's gap isn't included.", "A stack has a gap if r²SCAN gives it over 0.3 eV at its one k-point. The others are averaged in, and the mean is unsound if they are the majority.", "By our own rule, a cell is partly crystallised if its cations' strongest Bragg peak is over half a perfect crystal's. Glassy ones have 0.15 to 0.4 of it, and some lie between.", "The hybrid's gaps of these glasses can miss those of real films by about 2 eV either way. Silica's is 9.9 eV against a measured 8.9 (Afanas'ev and Stesmans, 2000).", "The quick quench leaves defects in some films, such as molecules of water, or silicon with under four anions."], "this_stack": {"electron_barrier_ev": 0.124, "hole_barrier_ev": 1.961, "r2scan_gap_at_one_k_point_ev": 1.901}, "mean_of_all_stacks": {"electron_barrier_ev": 0.338, "hole_barrier_ev": 1.748, "percent_with_a_gap": 100.0}, "partly_crystallised": false, "strongest_bragg_peak_of_the_cations": 0.271, "closest_pair_across_without_hydrogen": {"atoms": "S–O", "angstrom": 2.97}, "hydrogens_on_no_anion": 0, "oxygens_with_two_or_more_hydrogens": 1, "quench_ps": 13.8, "structure_from_learned_potential": {"lattice_angstrom": [[10.97, 0.0, 0.0], [-5.485, 9.5, 0.0], [0.0, 0.0, 25.885]], "sites_fractional": [["W", 0.1779, 0.6684, 0.0611], ["S", 0.8447, 0.3346, 0.002], ["S", 0.8465, 0.3368, 0.1227], ["W", 0.346, 0.0022, 0.0626], ["S", 0.0106, 0.6686, 0.0013], ["S", 0.0116, 0.6688, 0.1216], ["W", 0.1788, 0.1692, 0.0622], ["S", 0.8452, 0.836, 0.0019], ["S", 0.8445, 0.8348, 0.1226], ["W", 0.3452, 0.5014, 0.0614], ["S", 0.0122, 0.1686, 0.0019], ["S", 0.0131, 0.1699, 0.1227], ["W", 0.512, 0.835, 0.062], ["S", 0.1782, 0.5009, 0.001], ["S", 0.1788, 0.5032, 0.1212], ["W", 0.5124, 0.3348, 0.062], ["S", 0.1782, 0.0015, 0.0027], ["S", 0.1779, 0.0017, 0.1224], ["W", 0.6786, 0.6687, 0.0618], ["S", 0.3458, 0.3343, 0.0015], ["S", 0.3464, 0.3356, 0.1216], ["W", 0.8452, 0.0022, 0.0625], ["S", 0.5118, 0.6687, 0.0013], ["S", 0.5115, 0.6674, 0.1217], ["W", 0.6788, 0.1682, 0.063], ["S", 0.346, 0.8364, 0.0016], ["S", 0.3438, 0.834, 0.1218], ["W", 0.8448, 0.5018, 0.0619], ["S", 0.5136, 0.1687, 0.0026], ["S", 0.5116, 0.169, 0.1231], ["W", 0.0106, 0.8346, 0.0622], ["S", 0.6783, 0.5017, 0.0015], ["S", 0.6786, 0.5027, 0.1222], ["W", 0.0119, 0.3352, 0.0619], ["S", 0.6788, 0.0024, 0.0022], ["S", 0.6775, 0.0005, 0.123], ["O", 0.2865, 0.4395, 0.2183], ["Ta", 0.9106, 0.2861, 0.7408], ["Ta", 0.3935, 0.353, 0.5897], ["O", 0.247, 0.3666, 0.6207], ["O", 0.277, 0.9107, 0.5494], ["O", 0.6144, 0.1834, 0.6133], ["O", 0.5788, 0.414, 0.6345], ["O", 0.1957, 0.6107, 0.5783], ["N", 0.085, 0.6233, 0.2434], ["O", 0.2079, 0.845, 0.8287], ["N", 0.556, 0.2245, 0.2978], ["Ta", 0.4446, 0.5132, 0.4881], ["N", 0.0091, 0.9963, 0.6132], ["Ta", 0.0848, 0.9317, 0.3647], ["O", 0.1344, 0.6487, 0.4796], ["O", 0.7157, 0.7954, 0.6161], ["O", 0.538, 0.6808, 0.4235], ["Ta", 0.8995, 0.9467, 0.5474], ["Ta", 0.8434, 0.0275, 0.6515], ["O", 0.8272, 0.4942, 0.3091], ["O", 0.4033, 0.7072, 0.2266], ["O", 0.9783, 0.4475, 0.7804], ["O", 0.9674, 0.4401, 0.3998], ["Ta", 0.5661, 0.9944, 0.7392], ["O", 0.5011, 0.3109, 0.7324], ["Ta", 0.5814, 0.8477, 0.4608], ["O", 0.1547, 0.8389, 0.6509], ["O", 0.9388, 0.635, 0.8491], ["O", 0.8938, 0.9564, 0.7098], ["O", 0.1645, 0.0704, 0.7095], ["O", 0.8341, 0.1826, 0.35], ["N", 0.9703, 0.6958, 0.7524], ["O", 0.0058, 0.1976, 0.7758], ["O", 0.2601, 0.3576, 0.8793], ["O", 0.4791, 0.9074, 0.353], ["O", 0.0392, 0.5155, 0.662], ["O", 0.7677, 0.3314, 0.7045], ["O", 0.2006, 0.6993, 0.7344], ["O", 0.811, 0.2926, 0.489], ["Ta", 0.1746, 0.0198, 0.6432], ["O", 0.1475, 0.8589, 0.4255], ["O", 0.6849, 0.2992, 0.4086], ["O", 0.8663, 0.7529, 0.5478], ["O", 0.2678, 0.3733, 0.3262], ["O", 0.7054, 0.8561, 0.5133], ["O", 0.1799, 0.1191, 0.4081], ["O", 0.2104, 0.6902, 0.3771], ["O", 0.7447, 0.4694, 0.5526], ["O", 0.1905, 0.0822, 0.8079], ["Ta", 0.8252, 0.6868, 0.8044], ["N", 0.4183, 0.8782, 0.4624], ["O", 0.4064, 0.5094, 0.7799], ["O", 0.663, 0.9774, 0.6773], ["Ta", 0.3757, 0.0775, 0.2855], ["Ta", 0.2182, 0.5198, 0.6398], ["O", 0.8708, 0.7034, 0.2347], ["O", 0.9625, 0.7174, 0.3643], ["O", 0.0107, 0.2411, 0.4434], ["Ta", 0.1736, 0.2311, 0.4581], ["O", 0.8307, 0.0606, 0.5787], ["O", 0.3562, 0.0611, 0.9024], ["Ta", 0.4258, 0.5192, 0.3661], ["O", 0.4836, 0.073, 0.6979], ["Ta", 0.2828, 0.7496, 0.5243], ["Ta", 0.9693, 0.6806, 0.2819], ["N", 0.5574, 0.4667, 0.3542], ["Ta", 0.0233, 0.6248, 0.4176], ["N", 0.3092, 0.425, 0.4311], ["Ta", 0.5018, 0.8385, 0.2852], ["O", 0.6551, 0.5478, 0.842], ["Ta", 0.5322, 0.7476, 0.5886], ["O", 0.743, 0.1313, 0.767], ["O", 0.4593, 0.6665, 0.3203], ["N", 0.3159, 0.3226, 0.5208], ["O", 0.4122, 0.942, 0.2549], ["O", 0.5328, 0.1963, 0.5126], ["O", 0.5828, 0.4658, 0.4699], ["O", 0.8568, 0.5598, 0.4572], ["O", 0.1161, 0.8865, 0.2965], ["Ta", 0.3279, 0.0412, 0.8312], ["O", 0.4736, 0.0299, 0.7975], ["Ta", 0.7055, 0.3893, 0.485], ["O", 0.9378, 0.2166, 0.6749], ["Ta", 0.0819, 0.6551, 0.8035], ["Ta", 0.8433, 0.2362, 0.4227], ["O", 0.5002, 0.9073, 0.5728], ["O", 0.7125, 0.0308, 0.4357], ["N", 0.3543, 0.1548, 0.6071], ["Ta", 0.6604, 0.3728, 0.3428], ["N", 0.9353, 0.9676, 0.3508], ["Ta", 0.0257, 0.6702, 0.6843], ["N", 0.8897, 0.88, 0.8103], ["Ta", 0.4666, 0.0745, 0.5672], ["Ta", 0.329, 0.8742, 0.3977], ["N", 0.406, 0.6657, 0.6452], ["Ta", 0.5342, 0.4472, 0.785], ["Ta", 0.5944, 0.2729, 0.6758], ["O", 0.8597, 0.6347, 0.6485], ["O", 0.4854, 0.8, 0.7543], ["O", 0.2331, 0.6037, 0.8214], ["O", 0.0408, 0.0609, 0.5029], ["Ta", 0.2132, 0.286, 0.2625], ["Ta", 0.7362, 0.6096, 0.5919], ["O", 0.314, 0.0236, 0.3574], ["O", 0.4648, 0.2723, 0.8332], ["N", 0.6937, 0.9343, 0.275], ["Ta", 0.8648, 0.0588, 0.309], ["N", 0.5359, 0.556, 0.568], ["N", 0.2868, 0.1687, 0.2514], ["O", 0.2045, 0.4654, 0.7131], ["O", 0.6884, 0.59, 0.748], ["N", 0.4287, 0.6817, 0.517], ["O", 0.0122, 0.1774, 0.2619], ["Ta", 0.3184, 0.6187, 0.7584], ["Ta", 0.0174, 0.0317, 0.7682], ["H", 0.3678, 0.7445, 0.2006], ["H", 0.3357, 0.546, 0.2209], ["H", 0.1603, 0.6062, 0.2582], ["H", 0.0747, 0.6024, 0.2051], ["H", 0.2572, 0.4409, 0.8695], ["H", 0.2876, 0.0277, 0.9303], ["H", 0.2042, 0.2893, 0.8534], ["H", 0.4763, 0.3034, 0.8688]]}, "structure_after_r2scan": {"lattice_angstrom": [[10.97, 0.0, 0.0], [-5.485, 9.5, 0.0], [0.0, 0.0, 25.885]], "sites_fractional": [["W", 0.2162, 0.6931, 0.0593], ["S", 0.8829, 0.3588, 0.9994], ["S", 0.8836, 0.3596, 0.1208], ["W", 0.3841, 0.0267, 0.0605], ["S", 0.049, 0.693, 0.9991], ["S", 0.0498, 0.6921, 0.1206], ["W", 0.2174, 0.1942, 0.0607], ["S", 0.8833, 0.8597, 0.9996], ["S", 0.8825, 0.8588, 0.1213], ["W", 0.3839, 0.5262, 0.0598], ["S", 0.0502, 0.1926, 0.9998], ["S", 0.0504, 0.1937, 0.1211], ["W", 0.5504, 0.859, 0.0601], ["S", 0.2167, 0.5259, 0.9989], ["S", 0.2166, 0.5276, 0.1196], ["W", 0.5506, 0.3594, 0.0601], ["S", 0.215, 0.0259, 0.0014], ["S", 0.2163, 0.0259, 0.1212], ["W", 0.717, 0.6926, 0.06], ["S", 0.3838, 0.359, 0.9994], ["S", 0.3852, 0.3605, 0.1207], ["W", 0.8835, 0.0258, 0.0605], ["S", 0.5506, 0.6928, 0.9992], ["S", 0.5507, 0.6921, 0.1206], ["W", 0.7168, 0.1925, 0.0604], ["S", 0.3843, 0.8605, 0.9994], ["S", 0.3827, 0.8588, 0.1202], ["W", 0.8832, 0.5258, 0.06], ["S", 0.5506, 0.1927, 0.9997], ["S", 0.5504, 0.1931, 0.1212], ["W", 0.0484, 0.8582, 0.0607], ["S", 0.7168, 0.5259, 0.9993], ["S", 0.7171, 0.5261, 0.1208], ["W", 0.0499, 0.3596, 0.0599], ["S", 0.7173, 0.0261, 0.9997], ["S", 0.7163, 0.0254, 0.1211], ["O", 0.2738, 0.4278, 0.2184], ["Ta", 0.9219, 0.289, 0.7401], ["Ta", 0.3637, 0.3332, 0.5913], ["O", 0.2107, 0.3296, 0.6242], ["O", 0.2634, 0.903, 0.5508], ["O", 0.6018, 0.1795, 0.6141], ["O", 0.5535, 0.4003, 0.6364], ["O", 0.2278, 0.601, 0.5791], ["N", 0.0837, 0.615, 0.2517], ["O", 0.2101, 0.8451, 0.819], ["N", 0.5495, 0.216, 0.3001], ["Ta", 0.4289, 0.5082, 0.4906], ["N", 0.9872, 0.9818, 0.6144], ["Ta", 0.0747, 0.9293, 0.3678], ["O", 0.1212, 0.6431, 0.4853], ["O", 0.6688, 0.7705, 0.6176], ["O", 0.5194, 0.6713, 0.4221], ["Ta", 0.8877, 0.9382, 0.5449], ["Ta", 0.8302, 0.026, 0.6504], ["O", 0.8111, 0.491, 0.3102], ["O", 0.4031, 0.7025, 0.2248], ["O", 0.9623, 0.4401, 0.7818], ["O", 0.9535, 0.4394, 0.4024], ["Ta", 0.5675, 0.9988, 0.7396], ["O", 0.4875, 0.2994, 0.7359], ["Ta", 0.5716, 0.8391, 0.459], ["O", 0.1258, 0.8149, 0.6455], ["O", 0.9412, 0.6351, 0.847], ["O", 0.8833, 0.9598, 0.7097], ["O", 0.1491, 0.0428, 0.708], ["O", 0.8292, 0.1829, 0.3517], ["N", 0.9596, 0.69, 0.7505], ["O", 0.0092, 0.1949, 0.7751], ["O", 0.3055, 0.3823, 0.8637], ["O", 0.4651, 0.8927, 0.3556], ["O", 0.0125, 0.5008, 0.652], ["O", 0.7602, 0.3282, 0.7041], ["O", 0.1764, 0.6822, 0.7263], ["O", 0.8026, 0.297, 0.4918], ["Ta", 0.1541, 0.9987, 0.6406], ["O", 0.1361, 0.8549, 0.4286], ["O", 0.6705, 0.2973, 0.4115], ["O", 0.8407, 0.7411, 0.5529], ["O", 0.244, 0.3618, 0.3286], ["O", 0.7194, 0.8595, 0.501], ["O", 0.1687, 0.1161, 0.4089], ["O", 0.1974, 0.6841, 0.3817], ["O", 0.717, 0.4627, 0.5552], ["O", 0.1917, 0.0848, 0.8058], ["Ta", 0.8202, 0.6779, 0.806], ["N", 0.4064, 0.8738, 0.4652], ["O", 0.4082, 0.5146, 0.7642], ["O", 0.6481, 0.9679, 0.6756], ["Ta", 0.3665, 0.0701, 0.2894], ["Ta", 0.1791, 0.4834, 0.6417], ["O", 0.879, 0.7082, 0.2365], ["O", 0.9513, 0.7118, 0.3673], ["O", 0.9914, 0.2315, 0.4465], ["Ta", 0.158, 0.2262, 0.4589], ["O", 0.8118, 0.0437, 0.5768], ["O", 0.3478, 0.0416, 0.8999], ["Ta", 0.4045, 0.5082, 0.3665], ["O", 0.4764, 0.0696, 0.6984], ["Ta", 0.2815, 0.752, 0.5242], ["Ta", 0.9642, 0.6757, 0.2859], ["N", 0.5331, 0.4511, 0.3549], ["Ta", 0.011, 0.6221, 0.422], ["N", 0.2929, 0.4211, 0.4336], ["Ta", 0.4884, 0.8287, 0.2856], ["O", 0.6413, 0.5578, 0.8424], ["Ta", 0.4812, 0.7156, 0.5988], ["O", 0.751, 0.1267, 0.7642], ["O", 0.44, 0.6542, 0.3199], ["N", 0.2953, 0.3122, 0.5216], ["O", 0.3999, 0.9331, 0.2577], ["O", 0.52, 0.192, 0.5142], ["O", 0.5675, 0.4658, 0.4728], ["O", 0.843, 0.5589, 0.461], ["O", 0.1153, 0.8816, 0.3015], ["Ta", 0.329, 0.042, 0.829], ["O", 0.4833, 0.0406, 0.7984], ["Ta", 0.6917, 0.3851, 0.4874], ["O", 0.9272, 0.2162, 0.6695], ["Ta", 0.0827, 0.6535, 0.7987], ["Ta", 0.826, 0.2312, 0.4244], ["O", 0.47, 0.8857, 0.5818], ["O", 0.6907, 0.0348, 0.4363], ["N", 0.3367, 0.1398, 0.6068], ["Ta", 0.6468, 0.3674, 0.3444], ["N", 0.9222, 0.9589, 0.3528], ["Ta", 0.9994, 0.6525, 0.6816], ["N", 0.8884, 0.873, 0.8095], ["Ta", 0.4545, 0.0696, 0.5691], ["Ta", 0.3186, 0.8706, 0.3998], ["N", 0.366, 0.6301, 0.6629], ["Ta", 0.5214, 0.4421, 0.7866], ["Ta", 0.5845, 0.2697, 0.6785], ["O", 0.8279, 0.6199, 0.6509], ["O", 0.4719, 0.804, 0.7542], ["O", 0.2303, 0.5996, 0.8106], ["O", 0.0386, 0.053, 0.5043], ["Ta", 0.1995, 0.2767, 0.2639], ["Ta", 0.7043, 0.5994, 0.5956], ["O", 0.3099, 0.0247, 0.362], ["O", 0.4706, 0.27, 0.8349], ["N", 0.6823, 0.9288, 0.2784], ["Ta", 0.8546, 0.0544, 0.311], ["N", 0.4952, 0.5372, 0.5732], ["N", 0.2785, 0.1624, 0.2566], ["O", 0.1504, 0.4325, 0.7156], ["O", 0.6845, 0.5642, 0.7497], ["N", 0.4401, 0.6941, 0.5166], ["O", 0.9987, 0.1638, 0.2622], ["Ta", 0.3156, 0.6168, 0.7451], ["Ta", 0.0132, 0.0244, 0.7668], ["H", 0.3711, 0.7424, 0.1984], ["H", 0.3275, 0.5338, 0.2199], ["H", 0.1395, 0.578, 0.2704], ["H", 0.0939, 0.609, 0.2129], ["H", 0.2827, 0.4568, 0.8609], ["H", 0.2853, 0.0267, 0.929], ["H", 0.2248, 0.3017, 0.8487], ["H", 0.475, 0.2993, 0.8704]]}, "definitions": "The barrier for holes is the channel's valence edge less the insulator's, and that for electrons is the insulator's conduction edge less the channel's. By our own rule, the glass's valence edge passes over one filled level for every 20 anions, which in oxides usually puts it 0.2 to 0.7 eV under the highest, and with nitrogen can put it further. Its conduction edge passes over up to as many empty levels that are spread over fewer than ten atoms.", "run_times": ["r²SCAN and HSE06 on the channel in our DFT code, 2 runs (3 to 12 atoms): 22 to 28 s each on 16 vCPUs (AMD EPYC, Intel Xeon).", "melt, quench and vibrations of the glass with PET-MAD, 6 runs (98 atoms): 875 to 1,927 s each on 4 vCPUs (AMD EPYC, Intel Xeon).", "r²SCAN relaxation of the glass in our DFT code, 6 runs (98 atoms): 231 to 606 s each on 16 vCPUs (AMD EPYC, Intel Xeon).", "levels of the glass in our DFT code, once with HSE06 and twice with dielectric-dependent PBE0, 6 runs (98 atoms): 158 to 317 s each on 16 vCPUs (AMD EPYC).", "melt and quench of the film with PET-MAD, 16 runs (123 atoms): 1,409 to 2,409 s each on 4 vCPUs (AMD EPYC).", "relaxation of the sheet on the film with PET-MAD and D3, 16 runs (159 atoms): 415 to 736 s each on 4 vCPUs (AMD EPYC).", "r²SCAN+rVV10 relaxation of the stack in our DFT code, 16 runs (159 atoms): 61 to 128 s each on 16 vCPUs (AMD EPYC, Intel Xeon)."]}